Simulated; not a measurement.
{"material": "amorphous Ge₄₃Se₅₇", "family": "selector and phase-change alloys", "design": {"base": "Ge", "second": "Se", "second_percent": 57, "third": null, "third_percent": 0, "fourth": null, "fourth_percent": 0}, "nominal_atomic_percent": {"Ge": 43.0, "Se": 57.0}, "method": "One cell of this glass, which learned potentials quenched from the melt and DFT then relaxed. One cell's values scatter about the glass's. The melts were cooled under a load, which was chosen to bring six trial glasses near their measured densities. So fast a quench leaves more disorder than a real glass has, and the composition may really crystallise or unmix. VASP then calculated the cells in r²SCAN+rVV10 at one k-point, without spin. A learned potential proposes how the ions follow a strain or a field, and directions in which it slides are pinned. That can leave one cell's modulus a fifth too high. The moduli are Voigt's averages, an upper bound. Neighbours are counted within 0.4 Å of the sum of their covalent radii but not across four-membered rings, and their means are over the atoms. The mean bond length averages each kind of bond's median. The formation energy is from the elements' crystals and molecules, with no correction. The electrons' responses are plain r²SCAN's. The spectrum is of independent electrons on a finer mesh, with the empty bands raised by HSE06's shift. Tauc's line is fitted where α is 100,000 to 400,000 per cm. The index is at 1550 nm, from that spectrum alone. The index leaves out the defects' absorption, below the Tauc gap or under 0.25 eV in r²SCAN. A nearly gapless cell's index can be a fifth from the others'.", "check_against_measurements": {"summary": "Against measurements on chalcogenide films and glasses, this method's mean error, and its root-mean-square error in a change, were: density 3% low and 4% (32 cases, and 1 with no value); Young's modulus 14% low and 20% (32 cases); index 7% high and 11% (18 cases); dielectric constant κ 4% high and 24% (8 cases, and 2 with no value); Tauc gap 22% low and 29% (27 cases). Over amorphous materials of all sorts, they were 1% high and 2% for 50 bond lengths, and 1% high and 13% for 53 coordination numbers. Between like materials the Tauc gap did no better than predicting no change. There were too few cases to judge dielectric constant κ. No formation energy or thermal conductivity was compared.", "properties": {"density": {"bar": "met", "least_change_taken_as_resolved": "10%"}, "Young's modulus": {"bar": "missed, with an error in a change of 20%, against a bar of 13% and 44% for predicting no change", "least_change_taken_as_resolved": "22%"}, "refractive index": {"bar": "missed, with an error in a change of 11%, against a bar of 3.5% and 22% for predicting no change", "least_change_taken_as_resolved": "13%"}, "mean bond length": {"bar": "missed, with an error in a change of 2.7% among films, against a bar of 2% and 22% for predicting no change", "least_change_taken_as_resolved": "4%"}, "mean coordination number": {"bar": "missed, with an error in a change of 13% (15% among films), against a bar of 10% and 69% for predicting no change", "least_change_taken_as_resolved": "17%"}}, "failed": {"Tauc gap, between like materials": "an error in a change of 29%, against a bar of 9% and 24% for predicting no change"}}, "atoms_in_the_cell": {"Ge": 43, "Se": 57}, "density_g_per_cm3": 4.664, "youngs_modulus_gpa": 27.062, "mean_coordination": 2.8, "mean_bond_length_angstrom": 2.452, "formation_energy_ev_per_atom": -0.167, "static_dielectric_constant": 19.597, "refractive_index": 3.126, "tauc_gap_ev": 1.137, "bulk_modulus_gpa": 20.814, "shear_modulus_gpa": 10.544, "electronic_dielectric_constant": 9.135, "hse06_gap_between_levels_at_gamma_ev": 1.057, "failures": [], "structure_from_the_learned_potential": {"cubic_cell_side_angstrom": 13.864, "positions_angstrom": {"Ge": [[0.959, 12.647, 2.463], [2.146, 3.962, 6.564], [6.646, 4.825, 12.433], [7.18, 10.679, 10.441], [6.346, 12.444, 4.403], [9.065, 4.395, 9.779], [10.376, 5.388, 6.769], [7.207, 7.454, 11.756], [12.072, 9.545, 6.636], [10.592, 13.586, 0.298], [1.878, 9.39, 7.698], [10.281, 3.783, 2.029], [3.191, 6.176, 11.855], [12.661, 0.853, 8.104], [8.384, 1.013, 2.701], [12.152, 3.816, 5.832], [13.6, 13.441, 11.508], [0.343, 8.053, 12.839], [6.273, 13.353, 0.397], [9.612, 7.463, 0.304], [0.594, 11.361, 12.938], [10.883, 2.568, 10.75], [0.204, 3.38, 2.671], [0.898, 7.379, 5.778], [3.446, 0.934, 7.36], [3.872, 3.983, 0.48], [2.074, 2.863, 4.261], [6.619, 1.45, 8.06], [1.202, 11.142, 5.807], [2.768, 1.095, 0.339], [1.746, 13.6, 5.975], [3.568, 9.712, 11.273], [11.436, 9.462, 0.232], [13.559, 2.758, 13.526], [6.984, 6.239, 1.87], [9.083, 11.247, 2.273], [5.796, 12.022, 7.482], [13.019, 9.77, 3.161], [3.771, 5.914, 4.198], [5.726, 3.426, 9.631], [8.792, 8.007, 8.297], [7.1, 4.848, 6.615], [10.495, 11.953, 9.297]], "Se": [[6.054, 9.899, 8.462], [4.88, 1.027, 12.989], [13.13, 7.664, 1.043], [8.955, 9.206, 10.936], [1.93, 10.58, 3.572], [4.11, 7.634, 10.246], [12.728, 2.935, 9.21], [12.687, 11.497, 5.373], [12.286, 4.78, 3.47], [4.08, 3.744, 3.244], [2.372, 9.286, 13.382], [13.669, 1.159, 5.917], [2.368, 2.695, 8.549], [13.426, 9.191, 8.495], [10.761, 6.499, 8.849], [6.746, 5.646, 9.072], [11.74, 3.901, 12.626], [11.228, 0.166, 11.575], [8.397, 1.211, 0.337], [3.833, 6.478, 0.247], [7.398, 2.775, 11.296], [4.426, 11.636, 5.581], [9.185, 11.523, 13.781], [12.777, 9.566, 11.751], [8.953, 2.897, 3.947], [3.801, 5.695, 6.572], [7.692, 12.912, 6.339], [2.605, 12.53, 0.64], [0.149, 5.229, 6.92], [1.158, 1.582, 12.051], [0.222, 13.154, 9.147], [8.142, 12.745, 9.946], [10.49, 0.052, 7.756], [5.683, 7.211, 3.649], [1.665, 6.661, 3.509], [8.625, 6.72, 5.84], [4.803, 13.635, 9.03], [12.371, 7.747, 5.076], [6.879, 10.648, 2.989], [10.358, 9.407, 2.911], [9.031, 3.342, 7.438], [6.033, 0.54, 3.001], [5.189, 1.943, 6.121], [9.848, 10.092, 7.21], [3.942, 3.953, 11.446], [13.091, 1.445, 1.634], [12.853, 11.548, 1.058], [0.816, 6.137, 11.526], [0.948, 4.508, 0.716], [9.87, 13.174, 3.455], [2.353, 11.076, 9.886], [5.573, 10.698, 12.23], [9.339, 6.145, 2.464], [6.586, 4.061, 0.971], [2.698, 0.576, 3.906], [9.141, 5.853, 12.335], [7.208, 8.187, 0.46]]}}, "structure_relaxed_by_dft": {"cubic_cell_side_angstrom": 13.95, "positions_angstrom": {"Ge": [[0.948, 12.762, 2.57], [2.081, 3.953, 6.536], [6.747, 4.967, 12.52], [7.269, 10.745, 10.462], [6.435, 12.448, 4.431], [9.112, 4.374, 10.003], [10.439, 5.391, 6.96], [7.364, 7.649, 11.968], [12.16, 9.559, 6.606], [10.631, 13.737, 0.273], [1.977, 9.44, 7.685], [10.23, 3.799, 2.143], [3.258, 6.243, 11.882], [12.754, 0.849, 8.168], [8.414, 0.993, 2.764], [12.12, 3.775, 5.934], [13.647, 13.503, 11.616], [0.438, 8.205, 12.779], [6.316, 13.51, 0.449], [9.812, 7.548, 0.578], [0.715, 11.517, 13.039], [10.891, 2.552, 10.804], [0.115, 3.391, 2.712], [0.795, 7.386, 5.75], [3.481, 0.886, 7.413], [3.916, 4.036, 0.41], [2.035, 2.883, 4.246], [6.613, 1.505, 8.152], [1.248, 11.171, 5.814], [2.753, 1.139, 0.453], [1.761, 13.639, 6.07], [3.633, 9.774, 11.181], [11.593, 9.644, 13.872], [13.612, 2.784, 13.613], [6.971, 6.296, 1.903], [9.153, 11.327, 2.209], [5.897, 12.088, 7.535], [13.104, 9.789, 3.043], [3.72, 5.902, 4.162], [5.725, 3.454, 9.745], [8.942, 8.012, 8.447], [7.143, 4.819, 6.768], [10.6, 12.012, 9.323]], "Se": [[6.203, 9.927, 8.453], [4.918, 1.16, 13.208], [13.231, 7.809, 0.856], [9.059, 9.355, 11.146], [2.017, 10.671, 3.584], [4.195, 7.67, 10.234], [12.807, 2.905, 9.327], [12.81, 11.504, 5.338], [12.254, 4.754, 3.563], [4.047, 3.741, 3.193], [2.506, 9.364, 13.321], [13.773, 1.137, 5.98], [2.325, 2.664, 8.513], [13.591, 9.151, 8.405], [10.95, 6.558, 8.971], [6.662, 5.65, 9.17], [11.774, 3.875, 12.69], [11.216, 0.136, 11.646], [8.425, 1.292, 0.403], [3.875, 6.551, 0.2], [7.43, 2.825, 11.395], [4.511, 11.668, 5.628], [9.217, 11.698, 13.818], [13.009, 9.777, 11.667], [8.944, 2.838, 4.078], [3.763, 5.676, 6.539], [7.789, 12.936, 6.347], [2.643, 12.663, 0.747], [0.078, 5.215, 6.945], [1.159, 1.587, 12.195], [0.166, 13.193, 9.231], [8.216, 12.807, 9.881], [10.596, 0.028, 7.782], [5.602, 7.259, 3.629], [1.574, 6.572, 3.486], [8.662, 6.761, 6.069], [4.854, 13.698, 9.105], [12.352, 7.763, 5.027], [6.954, 10.689, 2.957], [10.456, 9.503, 2.871], [9.091, 3.334, 7.642], [6.074, 0.491, 3.069], [5.212, 1.889, 6.159], [9.955, 10.103, 7.284], [3.865, 3.974, 11.441], [13.09, 1.471, 1.645], [12.92, 11.652, 0.953], [0.879, 6.228, 11.548], [0.873, 4.536, 0.771], [9.928, 13.228, 3.452], [2.46, 11.127, 9.713], [5.59, 10.818, 12.176], [9.249, 6.115, 2.681], [6.575, 4.129, 0.979], [2.676, 0.575, 3.978], [9.155, 5.934, 12.552], [7.345, 8.311, 0.608]]}}, "run_times": ["melt and quench on a learned NEP in LAMMPS, and an anneal on PET-MAD-S 1.6, 6 runs (100 atoms): 814 to 898 s each on 4 vCPUs (Intel Xeon).", "r²SCAN+rVV10 relaxation in VASP, 6 runs (100 atoms): 328 to 1,260 s each on 16 vCPUs (AMD EPYC, Intel Xeon).", "r²SCAN response to a field in VASP, 4 runs (100 atoms): 1,115 to 2,307 s each on 16 vCPUs (AMD EPYC, Intel Xeon).", "r²SCAN+rVV10 force constants in VASP, 4 runs (100 atoms): 398 to 4,824 s each on 16 vCPUs (AMD EPYC, Intel Xeon).", "r²SCAN+rVV10 elastic constants in VASP, 6 runs (100 atoms): 654 to 1,059 s each on 16 vCPUs (AMD EPYC, Intel Xeon).", "HSE06 levels in VASP, 4 runs (100 atoms): 117 to 226 s each on 16 vCPUs (AMD EPYC, Intel Xeon).", "r²SCAN optical spectrum in VASP, 4 runs (100 atoms): 336 to 565 s each on 16 vCPUs (AMD EPYC, Intel Xeon)."]}